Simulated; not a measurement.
{"formula": "ZnP2O6", "space_group": "C2/c", "property": "dielectric response", "method": {"name": "r²SCAN perturbation theory, at 0 K", "program": "dft", "known_error": "In our tests against measurements, in r²SCAN, electronic permittivities of main-group and closed-shell compounds were typically 4% too high (65 crystals), and static ones under 20 were 4% off (85, mostly measured at room temperature)."}, "notes": ["The indices and the reflectance, at normal incidence, hold well below the gap and above the vibrations, and the polarisability is by Clausius and Mossotti's relation. A single permittivity is a mean over directions, and the single index and the reflectance follow from the mean electronic permittivity. The principal indices are listed lowest first, and the birefringence is their spread.", "Tensors have x along a and y in the plane of a and b, and a Born tensor is that of the atom at its site's listed position, with a row for each direction of the field. An element's sites are numbered in the structure's order.", "The listed frequencies are harmonic, at Γ and transverse, with each degenerate set given once. Stability away from Γ wasn't calculated.", "The remaining notes are on the crystal's structure and ground state.", "The gap in r²SCAN is typically 20 to 30% too narrow, by our tests."], "values": {"static_permittivity": 6.8, "electronic_permittivity": 2.77, "ionic_permittivity": 4.03, "refractive_index": 1.66, "principal_refractive_indices": [1.654, 1.664, 1.673], "birefringence": 0.019, "reflectance_below_the_gap": 0.062, "electronic_polarisability_Å3_per_formula_unit": 9.05, "static_permittivity_tensor": [[5.69, 0, -0.36], [0, 7.27, 0], [-0.36, 0, 7.44]], "electronic_permittivity_tensor": [[2.74, 0, 0.01], [0, 2.8, 0], [0.01, 0, 2.77]], "born_charges_e": [{"site": "Zn", "mean": 2.48, "tensor": [[2.72, 0, 0.22], [0, 2.5, 0], [0.17, 0, 2.23]]}, {"site": "P", "mean": 3.73, "tensor": [[3.31, 0.52, -0.26], [-0.05, 3.75, 0.05], [-0.19, 0.04, 4.14]]}, {"site": "O1", "mean": -1.61, "tensor": [[-1.98, -0.37, -0.34], [-0.21, -1.28, 0.13], [-0.34, 0.1, -1.58]]}, {"site": "O2", "mean": -1.79, "tensor": [[-1.27, 0.36, 0.48], [0.29, -1.56, -0.96], [0.43, -1.15, -2.55]]}, {"site": "O3", "mean": -1.57, "tensor": [[-1.43, -0.66, 0.01], [-0.58, -2.16, -0.07], [0.02, -0.09, -1.13]]}], "infrared_active_frequencies_cm-1": [104, 121, 162, 201, 213, 244, 313, 329, 365, 380, 382, 453, 470, 512, 550, 570, 692, 776, 885, 1025, 1059, 1109, 1255, 1260], "permittivity_that_each_adds": [0.12, 0.66, 0.32, 0.28, 0.16, 0.53, 0.05, 0.06, 0.0, 0.0, 0.02, 0.85, 0.03, 0.19, 0.01, 0.02, 0.05, 0.0, 0.32, 0.07, 0.03, 0.1, 0.1, 0.07], "other_optical_frequencies_cm-1": [98, 107, 131, 139, 174, 180, 187, 240, 279, 304, 349, 352, 359, 372, 456, 485, 559, 562, 567, 721, 779, 888, 1043, 1071, 1171, 1238, 1238], "highest_polar_longitudinal_frequency_cm-1": 1339}, "measured": ["Measured on Zn(PO3)2 (amorphous): refractive index 1.526 (at 546.06 nm, melt-quenched glass)."], "structure": {"cell": {"a": 9.752, "b": 8.874, "c": 4.982, "beta": 108.44}, "sites": [["Zn", "4e", 0, 0.117, 0.25], ["P", "8f", 0.2132, 0.4101, 0.241], ["O", "8f", 0.125, 0.0734, 0.6578], ["O", "8f", 0.148, 0.494, 0.4584], ["O", "8f", 0.1495, 0.2571, 0.191]], "relaxed_in": "r²SCAN", "starting_structure": "a measured one from the Crystallography Open Database"}, "ground_state": {"method": "r²SCAN", "program": "dft", "energy_above_hull_meV_per_atom": 0, "magnetic_order": "none"}, "notes_on_the_results": {"notes": ["Of the 4.03 that the ions add to the mean permittivity, 0.85 comes from the vibration at 453 cm⁻¹ (kinetic energy 60% O and 39% P), 0.66 from that at 121 cm⁻¹ (50% O, 38% Zn and 12% P) and 0.53 from that at 244 cm⁻¹ (62% O and 35% Zn). The lowest vibration that adds 0.1 or more is at 104 cm⁻¹ (77% O and 17% Zn), and adds 0.12. The polar vibrations' mean frequency, weighted by what each adds and taken over inverse squares, is 207 cm⁻¹.", "The lowest optical vibration's kinetic energy is 79% O and 20% P, and the highest one's 57% O and 43% P.", "The structure's symmetry forbids piezoelectricity."]}, "run_times": {"this_property": ["r²SCAN DFPT Γ-point phonons, permittivity and Born charges with their ground state (18 atoms, 48 k-points, further k-points of its own for the field's response): 29 s on 16 vCPUs (AMD EPYC)."]}}